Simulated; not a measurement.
{"title": "On MgCl₂(10-14), Zn(CH₃)₂ hands one CH₃ to one Mg atom, and leaves with one of the surface's halogen atoms", "sort": "barrier of a ligand exchange", "process": "A model of a step in thermal atomic layer etching. Materials and reagents are varied systematically, so this pair needn't be a known or workable etch.", "equation": "Cl* + Zn(CH₃)₂ → CH₃* + ZnCl(CH₃)", "notation": "A star marks what is bound to the surface. Each gas is the one written molecule, though some would condense or form dimers, as those of Al and Ga do strongly.", "surface": "MgCl₂(10-14). The reacting atom is one of the top Mg atoms, chosen for its low coordination. It starts with 5 Cl as neighbours, of which no Cl is terminal. Only paths that hand the ligand to that atom were searched.", "series": [{"series": "On chlorides, heavier halides and chlorinated surfaces, Zn(CH₃)₂ hands one CH₃ to a metal atom, and leaves with one of the surface's halogen atoms", "what_changes": "the surface", "here": "MgCl₂(10-14)"}, {"series": "On the (10-14) face of a dichloride of the CdCl₂ type, Zn(CH₃)₂ hands one CH₃ to a metal atom, and leaves with one of the surface's halogen atoms", "what_changes": "the compound", "here": "MgCl₂"}, {"series": "On MgCl₂(10-14), a reagent hands one CH₃ to one Mg atom, and leaves with one of the surface's halogen atoms", "what_changes": "the reagent", "here": "Zn(CH₃)₂"}], "method": {"slab": "The slab was cut from the crystal, at r²SCAN+rVV10's lattice, as a stoichiometric and nonpolar one whose ending the learned potential PET-MAD chose. Both its sides were relaxed in r²SCAN+rVV10 before its lowest atoms were held. For this record DFT relaxed all but the 18 held atoms of the slab's 72 (Mg₂₄Cl₄₈), in a periodic cell of 13.03 by 13.03 Å at 113° (1.56 nm²) that is 25 Å high.", "dft": "Plane-wave PAW DFT, with a cutoff of 510 eV (around which the plane waves fade out), the Γ point alone, Gaussian smearing of 0.02 eV and a dipole correction. Each gas is one molecule in a box, at the same cutoff. Structures were converged on r²SCAN+rVV10's own forces, to 0.03 eV/Å unless a doubt says otherwise, by our optimiser, in which a learned potential only chooses the next point. Each energy is then a single point with a search for lower electronic states, magnetic ones included. The values in HSE06-D3(BJ), rev-vdW-DF2, RPBE and ωB97M-V are such single points on r²SCAN+rVV10's structures, and not those methods' own minima or saddles. RPBE has no dispersion term, so can put a state that dispersion binds, as it does a large adsorbed molecule, far too high.", "search": "Paths were searched with the potential PET-MAD (PET-MAD-S 1.6, learned from r²SCAN without spin), with D3(BJ) added. From 32 choices of reacting atoms it relaxed 345 poses with the bonds half made, tried to climb from 64 of them to saddles, and drove the bonds from 30 other starts, and found 44 paths, repeats included. The choices were of these sorts: Zn goes to a bridging Cl of the same Mg atom; Zn goes to a bridging Cl that isn't bonded to that Mg atom. 2 of the lowest paths were then tried in the DFT run that was kept. A path, or another reaction altogether, may exist. Where a path's products lie above its saddle, it was ranked mostly by their energy in the potential.", "zero_point_terms": "They are harmonic, from the vibrations of 17 atoms at and around the reacting bonds, with all the others held.", "warnings": "The optimiser's points go through the program's interface for dynamics, which can warn of a trajectory's energy whenever the search jumps to an unrelated structure. A real change of electronic state at a given structure shows against its single point, and is then listed as a doubt."}, "known_errors": ["This sort missed our check against the temperatures at which chlorosilanes begin to exchange Cl for F on fluoride powders, which tests only an order. Over 14 cases, the path's highest point over the free reagent in r²SCAN+rVV10 put 16 of 22 like pairs (73%) in the measured order, where the mark was 75% and chance gives 50%. No other reagent or sort of surface was tested. Si(CH₃)₄, which doesn't react, lay above SiCl₄ on 5 of the 5 fluorides that have both values, where the mark was 5 of 6. No single step's measured barrier was found.", "A search with twice the effort and another seed led DFT to a highest saddle or a product over 0.1 eV lower in 8 of 28 repeated cases (by up to 1.19 eV), and to another sort of outcome in 3. On bare oxides alone, it found a lower one in 4 of 7. A finer k-mesh changed 14 cases' energies by 0.003 eV on average (0.4% of their mean size), and by at most 0.01.", "Molecules and crystals passed our check of the changes between like cases, against measured or tabulated enthalpies, which include the vibrations that these energies lack. r²SCAN+rVV10's mean errors, with their shares of the enthalpies' mean size, were 0.17 eV (5%) for 19 sublimations of halides, 0.10 eV (9%) for 13 gaseous dimers and adducts, 0.31 eV (33%) for 9 gas reactions that each exchange two to four F for Cl (half of it from InF₃ alone) and 0.33 eV (35%) for 4 reactions that form gaseous acetylacetonates. In the first two groups its values mostly lie above the enthalpies. On r²SCAN+rVV10's structures the four shares were 4, 8, 50 and 52% in HSE06-D3(BJ); 11, 10, 39 and 46% in rev-vdW-DF2; 43, 42, 41 and 53% in RPBE; 4, 5, 35 and 24% in ωB97M-V.", "Energies are electronic ones, extrapolated to no smearing, with no zero-point, thermal or entropy terms and no spin–orbit coupling. They hold for this slab and coverage, and the slab's size wasn't varied for this case.", "No deeper bound state was searched for in this case."], "reacting_bonds": {"where_the_product's_search_began": "Zn goes to a bridging Cl of the same Mg atom", "bonds_to_form": ["C74–Mg24", "Zn73–Cl59"], "bonds_to_break": ["Zn73–C74"], "bonds_free_to_break_or_stay": ["Cl59–Mg24"]}, "outcome": "No path for this step was found, so the barrier is unknown. The search ended thus: “The search hadn't ended after 540 DFT calculations.” The product is the lowest that a separate search with the potential found, relaxed by DFT.", "values": [{"quantity": "barrier", "definition": "No path was found.", "eV": null}, {"quantity": "adsorption energy", "definition": "The energy of the adsorbed complex less that of the reactants apart. It's negative where the gas binds, before it reacts. Only places near the reacting sites were searched.", "eV": {"r²SCAN+rVV10": -0.61, "HSE06-D3(BJ)": -0.61, "rev-vdW-DF2": -0.36, "RPBE": 0.36, "ωB97M-V": -0.6}, "agreement": "The slab's 4 methods with dispersion agree on the sign, and span 0.25 eV, or 41% of r²SCAN+rVV10's value. RPBE, without dispersion, has the opposite sign to r²SCAN+rVV10.", "zero_point_term_to_add_eV": {"r²SCAN+rVV10": 0.05}}, {"quantity": "reaction energy", "definition": "The energy of the products apart less that of the reactants apart. It's negative where the step releases energy.", "eV": {"r²SCAN+rVV10": 1.09, "HSE06-D3(BJ)": 1.09, "rev-vdW-DF2": 1.06, "RPBE": 1.05, "ωB97M-V": 1.08}, "agreement": "The slab's 4 methods with dispersion agree on the sign, and span 0.03 eV, or 3% of r²SCAN+rVV10's value. RPBE, without dispersion, has the same sign as r²SCAN+rVV10.", "zero_point_term_to_add_eV": {"r²SCAN+rVV10": -0.01}}], "states": {"about": "All of these are r²SCAN+rVV10's, unless a key names another method. An atom's number is its place in the cell, and a bonded neighbour is any atom within about 1.3 times the sum of the covalent radii, which at a saddle can be a mere contact. Energies count from the surface before the step, with any arriving gas far away. Stiff vibrations are the harmonic ones above 1300 cm⁻¹, of the atoms around the reacting bonds alone. A slab's gap and edges are those of the whole thin slab at its k-points, surface states and underside included, so they aren't the material's own. Where a molecule has no bound empty level, its LUMO is a state of its box. The dipole is the whole cell's, and is positive where its positive end is on top.", "in_order": [{"state": "the surface before the step", "is": "a minimum", "lengths_Å": {"Cl59–Mg24": 2.56}, "bonded_neighbours_Å": {"Mg24": "Cl66 2.39, Cl61 2.39, Cl48 2.44, Cl58 2.56, Cl59 2.56", "Cl59": "Mg20 2.49, Mg15 2.56, Mg24 2.56"}, "bader_charges_e": {"Mg24": 1.74, "Cl59": -0.87}, "gap_eV": {"r²SCAN+rVV10": 6.11, "HSE06-D3(BJ)": 6.69}, "band_edges_from_the_vacuum_eV": {"r²SCAN+rVV10": {"highest_filled": -7.84, "lowest_empty": -1.73}, "HSE06-D3(BJ)": {"highest_filled": -8.43, "lowest_empty": -1.74}}, "dipole_e_Å": 0.01}, {"state": "the arriving gas", "is": "a molecule of ZnC₂H₆", "lengths_Å": {"Zn73–C74": 1.91}, "bonded_neighbours_Å": {"Zn73": "C74 1.91, C78 1.91", "C74": "H76 1.09, H75 1.09, H77 1.09, Zn73 1.91"}, "bader_charges_e": {"Zn73": 0.8, "C74": -0.37}, "homo_lumo_gap_eV": {"r²SCAN+rVV10": 5.91, "HSE06-D3(BJ)": 6.18}}, {"state": "the adsorbed complex", "is": "a minimum off the path, the lowest that was found with the gas whole, which may lie at another site", "energy_eV": -0.61, "lengths_Å": {"Zn73–C74": 1.94, "Zn73–Mg24": 3.03, "Zn73–Mg23": 3.04}, "bonded_neighbours_Å": {"Mg23": "Cl65 2.41, Cl66 2.44, Cl46 2.51, Cl56 2.52, Cl58 2.62, Zn73 3.04", "Mg24": "Cl61 2.41, Cl66 2.44, Cl48 2.51, Cl59 2.52, Cl58 2.63, C74 2.69", "Zn73": "C78 1.94, C74 1.94, Mg23 3.04", "C74": "H77 1.09, H75 1.10, H76 1.10, Zn73 1.94, Mg24 2.69"}, "bader_charges_e": {"Mg23": 1.74, "Mg24": 1.74, "Zn73": 0.85, "C74": -0.47, "sum over the atoms from the gas": -0.06}, "gap_eV": {"r²SCAN+rVV10": 5.59, "HSE06-D3(BJ)": 6.1}, "dipole_e_Å": 0.32, "other_bonds_since_the_reactants": "Mg23–Zn73 formed"}, {"state": "the surface after the step", "is": "a minimum", "lengths_Å": {"C74–Mg24": 2.24}, "stiff_vibrations_per_cm": [1447, 1454, 2978, 3018, 3041], "bonded_neighbours_Å": {"Mg24": "C74 2.24, Cl66 2.42, Cl48 2.44, Cl61 2.52, Cl58 2.72", "C74": "H75 1.10, H77 1.10, H76 1.10, Mg24 2.24, Mg15 2.24"}, "bader_charges_e": {"Mg24": 1.73, "C74": -0.8}, "gap_eV": {"r²SCAN+rVV10": 5.15, "HSE06-D3(BJ)": 5.73}, "band_edges_from_the_vacuum_eV": {"r²SCAN+rVV10": {"highest_filled": -6.8, "lowest_empty": -1.65}, "HSE06-D3(BJ)": {"highest_filled": -7.39, "lowest_empty": -1.65}}, "dipole_e_Å": 0.08, "other_bonds_since_the_reactants": "Mg15–C74 and Mg20–Cl61 formed"}, {"state": "the leaving gas", "is": "a molecule of ZnCH₃Cl", "lengths_Å": {"Zn73–Cl59": 2.08}, "stiff_vibrations_per_cm": [1449, 1450, 3040, 3124, 3125], "bonded_neighbours_Å": {"Cl59": "Zn73 2.08", "Zn73": "C78 1.90, Cl59 2.08"}, "bader_charges_e": {"Cl59": -0.6, "Zn73": 0.91}, "homo_lumo_gap_eV": {"r²SCAN+rVV10": 6.68, "HSE06-D3(BJ)": 7.2}}]}, "structures": {"about": "Positions in Å of the reacting groups and the atoms that hold them, with the vacuum along +z. The minima and saddles are r²SCAN+rVV10's. The slab is periodic in its plane, so two bonded atoms may be printed a cell apart.", "the surface before the step": "Mg15 12.85 -0.26 13.87; Mg20 12.45 2.42 11.49; Mg24 9.83 1.74 13.87; Cl48 9.98 1.96 11.45; Cl58 9.31 4.24 13.98; Cl59 12.34 2.24 13.98; Cl61 10.53 -0.49 14.39; Cl66 7.51 1.51 14.39", "the surface after the step": "Mg15 12.65 -0.19 13.86; Mg20 12.47 2.45 11.48; Mg24 9.97 1.59 13.86; Cl48 10.01 1.96 11.45; Cl58 9.35 4.23 13.97; Cl61 12.38 2.31 13.99; Cl66 7.62 1.49 14.44; C74 10.49 -0.54 14.30; H75 10.34 -0.69 15.38; H76 9.47 -0.59 13.89; H77 10.86 -1.51 13.95"}, "run_times": ["search for a molecule's low forms with the learned potential OrbMol-v2, 2 runs (6 to 9 atoms): 13 s each on 8 vCPUs (AMD EPYC, Intel Xeon).", "search for the step's paths with the learned potential PET-MAD and D3(BJ), 2 runs (81 atoms): 2,278 to 3,191 s each on 16 vCPUs (Intel Xeon).", "r²SCAN+rVV10 relaxation, with the learned potential PET-MAD choosing the steps, 13 runs (72 to 81 atoms): 29 to 166 s each on 16 vCPUs (AMD EPYC, Intel Xeon).", "r²SCAN+rVV10 single point, with a search for lower electronic states, 13 runs (72 to 81 atoms): 31 to 195 s each on 16 vCPUs (AMD EPYC, Intel Xeon).", "r²SCAN+rVV10 relaxation of a molecule in the DFT code, with the learned potential PET-MAD choosing the steps, 3 runs (6 to 9 atoms): 16 to 33 s each on 8 vCPUs (AMD EPYC, Intel Xeon).", "r²SCAN+rVV10 single point of a molecule in the DFT code, with a search for lower electronic states, 5 runs (6 to 9 atoms): 21 to 93 s each on 8 vCPUs (AMD EPYC, AMD EPYC 9755, Intel Xeon).", "r²SCAN+rVV10 search for saddles and their ends in the DFT code, with the learned potential PET-MAD choosing the steps, 2 runs (81 atoms): 9,795 to 14,541 s each on 16 vCPUs (Intel Xeon).", "search for the lowest product with the learned potential PET-MAD and D3(BJ) (81 atoms): 264 s on 16 vCPUs (AMD EPYC).", "rev-vdW-DF2 single point of a molecule in the DFT code, with a search for lower electronic states, 4 runs (6 to 9 atoms): 28 to 80 s each on 8 vCPUs (AMD EPYC, Intel Xeon).", "RPBE single point of a molecule in the DFT code, with a search for lower electronic states, 4 runs (6 to 9 atoms): 9 to 43 s each on 8 vCPUs (AMD EPYC, AMD EPYC 9755, Intel Xeon).", "HSE06-D3(BJ) single point of a molecule in the DFT code, with a search for lower electronic states, 4 runs (6 to 9 atoms): 32 to 96 s each on 8 vCPUs (AMD EPYC, Intel Xeon).", "ωB97M-V single point of a molecule in the DFT code, with a search for lower electronic states, 2 runs (6 to 9 atoms): 77 to 81 s each on 8 vCPUs (AMD EPYC 9755).", "rev-vdW-DF2 single point, with a search for lower electronic states, 6 runs (72 to 81 atoms): 30 to 103 s each on 16 vCPUs (AMD EPYC, AMD EPYC 9755, Intel Xeon).", "RPBE single point, with a search for lower electronic states, 6 runs (72 to 81 atoms): 15 to 59 s each on 16 vCPUs (AMD EPYC, AMD EPYC 9755, Intel Xeon).", "HSE06-D3(BJ) single point, with a search for lower electronic states, 2 runs (72 atoms): 12 to 16 s each on one H200.", "ωB97M-V single point, with a search for lower electronic states, 3 runs (72 to 75 atoms): 27 to 30 s each on one H200.", "HSE06-D3(BJ) single point, with a search for lower electronic states, 4 runs (75 to 81 atoms): 14 to 17 s each on one H100.", "ωB97M-V single point, with a search for lower electronic states, 3 runs (75 to 81 atoms): 29 to 31 s each on one H100.", "r²SCAN+rVV10 force constants by finite differences in the DFT code, 4 runs (72 to 81 atoms): 488 to 1,139 s each on 16 vCPUs (AMD EPYC, AMD EPYC 9755, Intel Xeon, Intel Xeon 6975P-C).", "r²SCAN+rVV10 force constants by finite differences in the DFT code, 2 runs (6 to 9 atoms): 153 to 259 s each on 8 vCPUs (AMD EPYC 9755, Intel Xeon).", "search for low forms with the learned potential PET-MAD and D3(BJ) (75 atoms): 673 s on 16 vCPUs (AMD EPYC).", "r²SCAN+rVV10 relaxation of a molecule in the DFT code, with the learned potential OrbMol-v2 choosing the steps, 2 runs (6 to 9 atoms): 20 s each on 16 vCPUs (AMD EPYC).", "a run of the DFT code that needed more memory, 2 runs (6 to 9 atoms): 50 to 205 s each on 8 vCPUs (AMD EPYC, Intel Xeon).", "ωB97M-V single point of a molecule in the DFT code, with a search for lower electronic states (9 atoms): 18 s on one H200.", "ωB97M-V single point of a molecule in the DFT code, with a search for lower electronic states (6 atoms): 169 s on 16 vCPUs (Intel Xeon)."]}